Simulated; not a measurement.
{"formula": "In2GaF5", "space_group": "C2/c", "property": "quasiparticle band gap", "method": {"name": "G₀W₀ from r²SCAN, without phonons or spin–orbit coupling, but for the values that name the coupling", "program": "dft", "known_error": "In our tests on 16 semiconductors with heavy atoms, none an oxide, G₀W₀ from r²SCAN missed the measured band gap by 0.2 eV on average without spin–orbit coupling, and by 0.13 with it."}, "notes": ["For the gap with spin–orbit coupling, each band edge is moved as the coupling moves it in r²SCAN.", "Excitons absorb light below this gap: in our calculations on halides by 0.1 eV in a network with a narrow gap, as in PbI₂, and by 0.5 to 2.3 eV where the gap is wide or the complexes are separate, as in NaCl, LiF and Cs₂TiBr₆.", "The DFT code gives the quasiparticle levels, and our own scripts extrapolate them in plane waves and k-points and interpolate them onto a denser mesh of k-points.", "Coordinates of k are in the reciprocal axes of the conventional cell."], "caution": "The crystal's structure or ground state is in some doubt; see the notes after the results.", "structure": {"cell": {"a": 17.785, "b": 4.967, "c": 7.229, "beta": 123.61}, "sites": [["In", "8f", 0.1591, 0.5361, 0.5122], ["Ga", "4a", 0, 0, 0], ["F", "4e", 0, 0.8447, 0.25], ["F", "8f", 0.062, 0.3107, 0.1622], ["F", "8f", 0.111, 0.1574, 0.6039]], "relaxed_in": "r²SCAN+rVV10", "starting_structure": "a calculated one from the Alexandria database"}, "values": {"band_gap_eV": 4.15, "gap_type": "indirect", "valence_top_at": "near k = (1.1, 0, −0.31)", "conduction_bottom_at": "near k = (1, 0.33, 0)", "least_direct_gap_eV": 4.41, "least_direct_gap_at": "near k = (1.06, 0.34, −0.09)", "numerical_error_eV": 0.08, "quasiparticle_weight_at_valence_top": 0.79, "quasiparticle_weight_at_conduction_bottom": 0.81, "gap_between_the_same_states_in_r²SCAN_eV": 2.46, "gap_between_the_same_states_with_bare_exchange_eV": 7.8, "band_gap_with_spin_orbit_eV": 4.14, "least_direct_gap_with_spin_orbit_eV": 4.4}, "ground_state": {"method": "r²SCAN+rVV10", "program": "dft", "energy_above_hull_meV_per_atom": 35, "band_gap_eV": 2.41, "magnetic_order": "none"}, "notes_on_the_results": {"notes": ["G₀W₀ starts from r²SCAN without rVV10, whose gap on this structure is 2.46 eV.", "On 30 k-points, with the screening and the empty bands cut off at 100 eV, G₀W₀'s gap is an unconverged 3.95 eV. Extrapolating the mesh, from 12 and 30 points, changes that by 0.00 eV. Extrapolating the basis, by runs with harder PAW files and cutoffs of up to 260 eV on a coarser mesh, and by a remainder that is fitted to higher cutoffs in small cells, changes it by +0.20 eV. An edge lies between the mesh's points, where the correction is interpolated. The numerical error is about ±0.08 eV, mostly from the basis.", "Spin–orbit coupling changes r²SCAN's gap by under 0.02 eV.", "The remaining notes are on the crystal's structure and ground state.", "The crystal's relaxation moved far from the starting structure."]}, "run_times": {"this_property": ["G₀W₀@r²SCAN quasiparticle energies with their ground state, 3 runs (16 atoms): from 15 s (6 k-points, 678 bands, 100 eV screening cutoff) to 38 s (6 k-points, 748 bands, 105 eV screening cutoff) on 4 vCPUs (Intel Xeon), summing to 74 s.", "G₀W₀@r²SCAN quasiparticle energies with their ground state, 2 runs (16 atoms): 29 s (6 k-points, 1,378 bands, 165 eV screening cutoff) and 46 s (30 k-points, 678 bands, 100 eV screening cutoff) on 16 vCPUs (Intel Xeon).", "G₀W₀@r²SCAN quasiparticle energies with their ground state (16 atoms, 6 k-points, 2,630 bands, 260 eV screening cutoff): 59 s on 60 vCPUs (Intel Xeon).", "r²SCAN+rVV10 single point with band energies, 2 runs (16 atoms, 50 k-points): 8 s (bands at 12 k-points) and 8 s (bands at 3 k-points) on 4 vCPUs (Intel Xeon).", "r²SCAN single point (16 atoms, 50 k-points): 10 s on 4 vCPUs (AMD EPYC).", "r²SCAN single point (16 atoms, 160 k-points): 9 s on 16 vCPUs (AMD EPYC).", "r²SCAN single point with band energies (16 atoms, 50 k-points, bands at 102 k-points): 12 s on 16 vCPUs (AMD EPYC).", "r²SCAN single point with band energies, 2 runs (16 atoms, 50 k-points): 13 s (bands at 17 k-points) and 16 s (bands at 31 k-points) on 4 vCPUs (AMD EPYC).", "r²SCAN+SOC single point with band energies (16 atoms, 50 k-points, with a search for the band edges over many further k-points): 29 s on 16 vCPUs (Intel Xeon).", "r²SCAN single point with band energies (16 atoms, 50 k-points, bands at 4 k-points): 7 s on 4 vCPUs (Intel Xeon).", "Together these used 1.7 vCPU-hours."]}}